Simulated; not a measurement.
{"formula": "Y3Mg2VS8", "space_group": "R-3m", "property": "magnetocrystalline anisotropy and orbital moments", "method": {"name": "r²SCAN with spin–orbit coupling, in the projected form, by second variation", "program": "dft", "known_error": "Our tests hardly cover such a crystal, and so don't give its error. r²SCAN has no unique form for spins that can tilt. On 60 random magnets with small cells, in the DFT code but with older PAW data and coarser k-meshes, the spin–orbit part in its multicollinear form, which we trust less, differed from the projected form's by a median of 21%, and had the other sign for 6. In the projected form, second variation came within 10% of self-consistent runs for 56 of the 58 of those that had both."}, "notes": ["These values belong to the calculated collinear order, which may well not be the real one, and another order would have others.", "The anisotropy is for 0 K, and includes the dipolar energy. We haven't tested the orbital moments against measurements.", "The remaining notes are on the crystal's structure and ground state.", "r²SCAN can choose the wrong magnetic order, or give one to a crystal that really has none."], "caution": "Some of these results are doubtful; see the notes after them.", "structure": {"cell": {"a": 7.77, "c": 18.723}, "sites": [["Y", "9d", 0.5, 0, 0.5], ["Mg", "6c", 0, 0, 0.3749], ["V", "3a", 0, 0, 0], ["S", "6c", 0, 0, 0.2457], ["S", "18h", 0.1541, 0.8459, 0.0778]], "relaxed_in": "r²SCAN", "starting_structure": "a calculated one from the Materials Project"}, "values": {"anisotropy_constant_MJ_per_m3": 0.0014, "anisotropy_energy_meV_per_magnetic_atom": 0.0029, "hard_axis": "[−1 1 0.02]", "direction_is_clear_of_the_known_error": false, "orbital_moments_μB": {"spins along [110]": {"V": -0.035}, "spins along [0.04 −0.04 1]": {"V": -0.033}}}, "ground_state": {"method": "r²SCAN", "program": "dft", "energy_above_hull_meV_per_atom": 58, "magnetic_order": "antiferromagnetic"}, "notes_on_the_results": {"notes": ["In the calculated order, spins are opposed in 2/3 of the V–V pairs at 7.69 Å and in 2/3 at 7.77 Å. The real crystal's pattern can be another.", "These values may be far off, even in sign, since it is an insulator whose V has 2 of one spin's d orbitals, and none of the other's, over 80% full.", "Spin–orbit coupling is added to the collinear state by second variation. In r²SCAN the spin moments within atomic spheres are V ±1.78 μB. Without spin–orbit coupling, and on a rough k-mesh, the gap is about 0.8 eV.", "The easiest direction comes out as [110]. Spins along [0.04 −0.04 1] cost 0.0029 meV per magnetic atom more, and along [−1 1 0.02], the hardest, 0.1310. The barrier between the first two is K = 0.0014 MJ/m³. K is less than semilocal functionals usually miss by in an insulator, so which direction is easier isn't settled. The order has less symmetry than the crystal, and this is for the domain whose spins are reversed by the shortest step along [211] and kept by that along [1 −1 −1].", "In meV per magnetic atom, the energy along [0.04 −0.04 1] less that along [110] is made of +0.0027 from spin–orbit coupling in second variation and +0.0003 from the dipolar fields between the atoms (without a sample's shape). Half the change in each element's spin–orbit energy is Y +0.0020, Mg +0.0002, V −0.0038, S +0.0041. That splits what two elements cause together equally between them, and would add up to the first part if second order were exact.", "Orbital moments are means over a site's atoms, projected on orthogonalised (Löwdin) atomic orbitals, in second variation, and positive where parallel to the atom's spin.", "The dipolar part is summed over the spin density of the run without spin–orbit coupling. It leaves out each atom's field on itself, taking an atom to be all the points that lie nearest to it. With touching spheres as the atoms, it would be −0.0004 meV per magnetic atom, in place of +0.0003.", "In its projected form, r²SCAN sees the spin density only along the direction that is being tested, so a tilt of the spins away from that direction has no exchange field.", "The finest k-mesh has 192 points, with a smearing of 0.05 eV. The directions are compared by their free energies at that smearing. The PAW data and the cutoff, of 429 eV, are the defaults of the DFT code.", "The remaining notes are on the crystal's structure and ground state.", "In its magnetic order, a distortion strains the crystal by up to 0.3% and shifts atoms by up to 0.02 Å, which is averaged out in the structure that is given.", "Without a U, the gap in r²SCAN of a compound with moments on an open d shell can be several times too narrow."]}, "run_times": {"this_property": ["r²SCAN single point (28 atoms, 24 k-points, spin-polarised): 38 s on 8 vCPUs (Intel Xeon).", "NumPy and SciPy, dipolar sum over the spin density: 20 s on 8 vCPUs (Intel Xeon).", "r²SCAN single point with force-theorem magnetic anisotropy, continued from the converged state, 2 runs (28 atoms, 24 k-points, spin-polarised): 48 s and 2.6 min (192-point k-mesh for the non-self-consistent bands) on 8 vCPUs (Intel Xeon).", "Together these used 35 vCPU-minutes."]}}